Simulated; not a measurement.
{"formula": "C7H2Br2FN", "space_group": "P2_1/c", "property": "relaxed structure and formation energy", "method": {"name": "r²SCAN+rVV10", "program": "dft", "known_error": "On molecular and organic crystals with hydrogen in our tests, none with a Hubbard U, it put 14 formation energies 0.1 eV per atom below their measured enthalpies, and made volumes 5% too small, on average. Its competing phases and elements may have used any of our builds. Put on one zero, their energies agreed within 0.13 meV per atom in nine of ten, but about one magnetic run in fifty ended in another state."}, "notes": ["The hull is built from a list of measured and predicted phases of these elements, in the same method. Most of those were relaxed by a learned potential and then loosely by DFT, which in a few left the potential's cell as it was.", "The cohesive energy is relative to free atoms, and not to free molecules.", "An organic compound can lie far above the hull and still keep, since its bonds change only over high barriers.", "The groups are judged by their atoms' distances, and leave out bonds to metals.", "A label such as C1 counts that element's sites, in the structure's order.", "The formation energy is relative to graphite, H₂ molecules, N₂ molecules, solid Br₂ and F₂ molecules.", "Our list of phases has no other structure of this formula, so none was compared.", "In a crystal of molecules, the gap in r²SCAN+rVV10 was typically 35 to 45% narrower than by G₀W₀ in our tests."], "structure": {"cell": {"a": 3.919, "b": 17.609, "c": 10.813, "beta": 91.57}, "sites": [["C", "4e", 0.0765, 0.1935, 0.215], ["C", "4e", 0.0937, 0.0577, 0.2477], ["C", "4e", 0.0965, 0.5467, 0.3607], ["C", "4e", 0.1116, 0.684, 0.3942], ["C", "4e", 0.1837, 0.1312, 0.2875], ["C", "4e", 0.1925, 0.6103, 0.4285], ["C", "4e", 0.3817, 0.1426, 0.3974], ["H", "4e", 0.1725, 0.0094, 0.8912], ["H", "4e", 0.1964, 0.7321, 0.4496], ["N", "4e", 0.45, 0.6527, 0.0145], ["Br", "4e", 0.1953, 0.2081, 0.7669], ["Br", "4e", 0.2333, 0.5267, 0.8421], ["F", "4e", 0.3768, 0.5993, 0.5336]], "relaxed_in": "r²SCAN+rVV10", "before_relaxation": {"source": "a measured one from the Crystallography Open Database", "space_group": "P2_1/c", "cell": {"a": 4.035, "b": 17.71, "c": 11.007, "beta": 92.31}, "sites": [["C", "4e", 0.0749, 0.193, 0.214], ["C", "4e", 0.0874, 0.0589, 0.2477], ["C", "4e", 0.1029, 0.5482, 0.3582], ["C", "4e", 0.1138, 0.6833, 0.3915], ["C", "4e", 0.1826, 0.1312, 0.2866], ["C", "4e", 0.198, 0.6111, 0.4236], ["C", "4e", 0.3807, 0.1426, 0.3957], ["H", "4e", 0.1655, 0.001, 0.8848], ["H", "4e", 0.1829, 0.7251, 0.4402], ["N", "4e", 0.4486, 0.653, 0.0209], ["Br", "4e", 0.1966, 0.2089, 0.7649], ["Br", "4e", 0.2261, 0.5257, 0.8408], ["F", "4e", 0.3834, 0.6, 0.5274]]}}, "values": {"formation_energy_eV_per_atom": -0.001, "energy_above_hull_meV_per_atom": 340, "cohesive_energy_eV_per_atom": 5.18, "band_gap_eV": 3.4, "gap_is_direct": true, "least_direct_gap_eV": 3.4, "density_g_per_cm3": 2.48, "volume_Å3_per_atom": 14.35, "magnetic_order": "none", "covalent_groups_of_non_metals_per_formula_unit": {"C7H2Br2FN": 1}, "dimensions_of_bonding": 0, "is_polar": false, "nearest_neighbours_Å": {"C–H": 1.08, "C–N": 1.16, "C–F": 1.34, "C–C": 1.38, "C–Br": 1.88}, "neighbours": {"C1 and C2": "2 C at 1.39 to 1.41 Å (121 to 122° apart) and 1 Br at 1.88 Å", "C3 and C4": "1 H at 1.08 Å and 2 C at 1.38 to 1.39 Å (C–C–C 117 to 118°)", "C5": "3 C (2 at 1.41 and 1 at 1.42 Å)", "C6": "1 F at 1.34 Å and 2 C at 1.38 Å", "C7": "1 N at 1.16 Å and 1 C at 1.42 Å (N–C–C 178°)", "H1 and H2": "1 C at 1.08 Å", "N": "1 C at 1.16 Å", "Br1 and Br2": "1 C at 1.88 Å", "F": "1 C at 1.34 Å"}, "lowest_mixture_of_other_formulas": [{"formula": "C", "share_of_atoms": 0.519}, {"formula": "NH4Br3", "space_group": "Pnma", "share_of_atoms": 0.308, "formation_energy_eV_per_atom": -0.467, "structure_is_by_analogy": true}, {"formula": "CF4", "space_group": "C2/c", "share_of_atoms": 0.096, "formation_energy_eV_per_atom": -2.036, "structure_is_from": "the Materials Project"}, {"formula": "N2", "space_group": "P4_2/mnm", "share_of_atoms": 0.038, "formation_energy_eV_per_atom": -0.047, "structure_is_from": "the Materials Project"}, {"formula": "Br2", "share_of_atoms": 0.038}], "energy_above_that_mixture_meV_per_atom": 340}, "measured": ["Measured at 123 K: a = 4.035 Å, b = 17.710 Å, c = 11.007 Å and β = 92.31° (Britton et al., Acta Crystallographica E, 2002; COD 2201006). The relaxed volume is 5.1% smaller. In the measured cell, the relaxed fractional coordinates put every atom but H within 0.08 Å of its measured place, and every H within 0.17 Å. A measured place of H is often rough, above all where it was found with X-rays, which hardly see H and put it too near the atom that it is bonded to."], "notes_on_the_results": {"notes": ["DFT reaches this structure both by itself and after a learned potential has taken the relaxation's first steps. No distortion of lower symmetry was looked for, except any that an order of spins or orbitals brings, so the crystal may be unstable against one.", "Its volume ends 5% smaller than in the measured structure from which it began. The calculation leaves out thermal and zero-point expansion.", "The strongest bonds, judged by their lengths, form separate C₇H₂NBr₂F groups, and the shortest contact between those is H–N at 2.36 Å. Between atoms other than H it is N–Br at 3.01 Å.", "No moments survive from a start with parallel spins.", "The band gap is direct, at Γ."]}, "run_times": {"relaxation_and_ground_state": ["The learned potential PET-MAD, first guess at the structure, which DFT may not use (52 atoms): 30 s on 4 vCPUs (Intel Xeon).", "r²SCAN+rVV10 single point, 2 runs (52 atoms, 12 k-points, spin-polarised): 35 to 36 s each on 16 vCPUs (Intel Xeon).", "r²SCAN+rVV10 relaxation, 4 runs (52 atoms): from 13 s (12 k-points, 2 steps) to 68 s (12 k-points, 14 steps) on 16 vCPUs (Intel Xeon), summing to 2.5 min.", "r²SCAN+rVV10 single point with band energies, 2 runs (52 atoms, 12 k-points): 14 s (bands at 5 k-points) and 29 s (bands at 39 k-points) on 16 vCPUs (Intel Xeon).", "Together these used 72 vCPU-minutes."]}}